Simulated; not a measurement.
{"formula": "Pd5Cu4Au4", "space_group": "I4/m", "property": "band gap", "method": {"name": "HSE06, without phonons or spin–orbit coupling", "program": "dft", "known_error": "In our tests HSE06 closed several narrow gaps, of up to 0.3 eV, and an optical one of 0.75 eV. A zero can also be false where the real crystal has a lower symmetry."}, "values": {"band_gap_eV": 0.0, "band_gap_with_spin_orbit_eV": null}, "structure": {"cell": {"a": 9.779, "c": 4.005}, "sites": [["Pd", "2a", 0, 0, 0], ["Pd", "8h", 0.3122, 0.4403, 0], ["Cu", "8h", 0.1401, 0.2275, 0], ["Au", "8h", 0.0938, 0.6203, 0]], "relaxed_in": "r²SCAN", "starting_structure": "a calculated one from the Alexandria database"}, "ground_state": {"method": "r²SCAN", "program": "dft", "energy_above_hull_meV_per_atom": 38, "band_gap_eV": 0.0, "band_gap_with_spin_orbit_eV": 0.0, "magnetic_order": "none"}, "notes_on_the_results": {"notes": ["HSE06 with spin–orbit coupling wasn't run, since so plain a metal would have no gap with it either."]}, "run_times": {"this_property": ["HSE06 single point with band energies (13 atoms, 81 k-points, bands at 13 k-points): 50 s on 16 vCPUs (Intel Xeon)."]}}